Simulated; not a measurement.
{"formula": "MgIrPd2B", "space_group": "P4/mmm", "property": "optical response and colour of a metal", "method": {"name": "r²SCAN", "program": "dft", "known_error": "In our tests on 21 metals, its reflectance near 633 nm missed the measured one by 4 percentage points in the median, but by 19 to 28 in copper, TiN and AuAl₂, and in an earlier test by 38 in VN."}, "notes": ["The spectrum is that of independent particles, without local fields or spin–orbit coupling. The free electrons' damping isn't calculated, but taken as 0.1 eV. The transitions between bands are smeared by 0.1 eV, and their lifetimes, which would smooth peaks and dips, are left out.", "A reflectance is a flat surface's at normal incidence, and the colour is that of its mirror reflection in daylight. They and ε are means over polarisations. The film is free-standing and has that mean ε, and the sunlight is AM1.5G. The sphere is far smaller than the wavelength, and a value for a range is a mean over photon energy.", "The lowest plasmon is taken as the first energy at which ε₁ rises through zero with an ε₂ under 2, or under 5 if that zero is sharp. The strongest peak of energy loss can lie far higher. Over 8 eV ε₁ often grazes zero, so the plasmon can be many eV wide, and another zero could have counted. Its energy hasn't been tested against measurement."], "values": {"unscreened_plasma_energy_of_free_electrons_eV": 1.58, "least_unscreened_plasma_energy_over_polarisations_eV": 1.45, "polarisation_of_plasmon_and_onset": "along c", "lowest_plasmon_eV": 15.49, "interband_onset_eV": null, "reflectance_percent": {"450 nm": 58, "550 nm": 62, "633 nm": 60, "650 nm": 60}, "permittivity_at_633_nm": {"ε1": -0.72, "ε2": 28}, "interband_ε2": {"0.5 eV": 29, "0.75 eV": 35, "1 eV": 45, "1.25 eV": 37, "1.5 eV": 37, "2 eV": 28, "3 eV": 11, "5 eV": 4.6}, "plasmonic_quality_−ε1/ε2_at_633_nm": 0.03, "colour_CIELAB": {"L*": 83, "a*": -2, "b*": 3, "C*": 4}, "sunlight_absorbed_by_an_opaque_piece_percent": 40, "daylight_through_a_10_nm_film_percent": 18, "width_of_hyperbolic_range_eV": 0.0, "absorption_of_a_small_sphere_in_water_um2_per_um3": {"400 to 700 nm": 17, "700 to 1350 nm": 3.3}, "mean_interband_ε2_from_800_to_2500_nm": 37}, "structure": {"cell": {"a": 4.161, "c": 4.065}, "sites": [["Mg", "1a", 0, 0, 0], ["Ir", "1c", 0.5, 0.5, 0], ["Pd", "2e", 0, 0.5, 0.5], ["B", "1d", 0.5, 0.5, 0.5]], "relaxed_in": "r²SCAN", "starting_structure": "a calculated one from the Alexandria database"}, "ground_state": {"method": "r²SCAN", "program": "dft", "energy_above_hull_meV_per_atom": 97, "magnetic_order": "none"}, "notes_on_the_results": {"notes": ["The free electrons' plasma energy is 1.58 eV (1.4 across c and 1.8 along c). The plasmon is given for light polarised along c, where the crystal conducts best. That polarisation's ε₁ first rises through zero at 0.24 eV, but with an ε₂ of 52 that is too damped to count as a plasmon. The lowest zero that is sharp, or has little loss, is the plasmon at 15.49 eV.", "Up to 8 eV, the mean ε₂ of the transitions between bands has local peaks of 46 at 1.0 eV and 5.5 at 6.4 eV. For light polarised along c, the ε₂ of the transitions between bands is already over 1 at 0.3 eV, the lowest energy that is looked at, so no onset is given. A clear window, in which it stays under 1 just above the plasmon, is looked for only where the plasmon lies under 5 eV.", "At 633 nm, by axis, ε is −2.8 + 27i across c and 3.4 + 31i along c.", "Between 0.5 and 5 eV, a small sphere of it in water absorbs with its most prominent peak at 4.60 eV, where its cross-section for each volume is 71 μm² per μm³ and ε is −1.2 + 6.1i for the polarisation that absorbs most. The sphere's plasmon needs ε₁ near −3.5 and a small ε₂.", "From 4.68 eV to 5.23 eV, ε₁ is negative for one polarisation and positive for another, and that is the widest of several such stretches. But to count as hyperbolic it has to be larger in size than ε₂ in both, and no such range is 0.05 eV wide. Within that stretch it comes nearest at 4.91 eV, where ε is 0.60 + 4.5i across c and −0.70 + 5.3i along c."]}, "run_times": {"this_property": ["r²SCAN single point with independent-particle optics (5 atoms, 864 k-points, 73 bands, k·p interpolation between the k-points): 60 s on 4 vCPUs (Intel Xeon)."]}}